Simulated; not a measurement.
{"formula": "Hg2GeO4", "space_group": "Fddd", "property": "point defect", "of": {"defect": "La on Hg's site"}, "method": {"name": "HSE06 supercell at one k-point, with the atoms held where r²SCAN+rVV10 left them after a search in PBEsol, and corrected for its size", "program": "VASP 6.6.1, with our DFT code for the band gap and the permittivities, and pydefect 0.10.1 for the correction"}, "notes": ["Charges from +1 to −1 were calculated, in a supercell of 56 atoms whose images lie 10.2 Å apart. There, at one mean-value k-point, away from Γ, VASP relaxed seven defect structures with PBEsol, and then, with r²SCAN+rVV10, the best at each charge that the defect held. A relaxation stops, often at its first step in the second functional, once it is predicted to gain under 4 meV more in the first or 8 meV in the second, and that gain is counted. One that runs out of steps may have up to 50 meV left. The size correction (after Kumagai and Oba) uses a static permittivity of 8.8 to 14.6 by axis.", "Only the nearest neighbours are listed, so longer bonds may be left out.", "A shallow level's depth isn't the hybrid's own, since the model takes its mass and permittivity from the study in r²SCAN.", "The remaining notes are on the crystal's structure and ground state.", "The gap in r²SCAN+rVV10 is typically 20 to 30% too narrow, by our tests."], "caution": "Some of these results are doubtful; see the notes after them.", "structure": {"origin_choice": 2, "cell": {"a": 6.639, "b": 10.483, "c": 11.529}, "sites": [["Hg", "16f", 0.125, 0.4512, 0.125], ["Ge", "8a", 0.125, 0.125, 0.125], ["O", "32h", 0.0187, 0.268, 0.4584]], "relaxed_in": "r²SCAN+rVV10", "starting_structure": "a measured one from the Crystallography Open Database"}, "values": {"host_band_gap_eV": 2.29, "stable_charges": [1, 0], "transition_levels": [{"charges": "+1/0", "above_valence_band_eV": 2.24, "below_conduction_band_eV": 0.04, "kind": "shallow donor"}]}, "ground_state": {"method": "r²SCAN+rVV10", "program": "our DFT code", "energy_above_hull_meV_per_atom": 18, "magnetic_order": "none"}, "notes_on_the_results": {"notes": ["VASP then ran HSE06 on two of the defect's structures and on the perfect cell, with the atoms held. Those are the states that were stable in r²SCAN or might become so, with any other spin that lay lowest in PBEsol but that neither of the two could hold, and the hybrid hasn't tested any other charge. The valence-band top is the perfect cell's highest level, moved by r²SCAN's step from its k-point to the true top, and the gap of 2.3 eV is HSE06's by our DFT code. These values leave out spin–orbit coupling, which hardly changes the ground state's gap.", "As the Fermi level rises through the gap, the defect's charge goes from +1 to 0. (+1/0) is shallow: no deeper state of its electron was found, and a hydrogen-like model with a calculated band mass of 0.4 free-electron masses binds it by roughly 0.045 eV. No negative state was found to be stable in the gap.", "Counting from the valence-band top, the study from r²SCAN+rVV10's energies, in the same gap, has (+1/0) shallow, about 0.045 eV from the conduction-band bottom by a hydrogen-like model.", "At a charge of +1, it has 6 O at 2.27 to 2.48 Å, where Hg had 6 O at 2.07 to 2.67 Å.", "In HSE06 some of the charge is in a band at a charge of 0, so that state is left out.", "Where La has a partly filled d or f shell, its levels are less sure, since its structures and spins come from semilocal functionals, and a hybrid too can misplace such a shell. At a charge of −1 the extra electrons spread widely from each of the search's usual starting structures that settled in PBEsol, whose conduction band lies too low. So two distorted starting structures were relaxed again at a k-point where that band lies 0.24 eV higher. None gave a settled structure with those electrons localised in the gap. A DX centre isn't ruled out.", "These further numbers aren't settled. A state at a charge of 0 isn't counted, since some of the charge is in a band. If it is counted, then by HSE06's own states, at +1 and 0, (+1/0) lies 0.85 eV inside the conduction band. The energy of so spread an electron depends on the cell. At its one k-point, the perfect crystal's lowest empty level lies 1.20 eV above the conduction-band bottom, and the electron gains up to 0.16 eV by exchange with itself.", "The remaining notes are on the crystal's structure and ground state.", "Learned potentials relaxed some other structures of this formula and put them higher, and DFT didn't calculate them, so one may still be lower."], "on_the_method": {"known_error": "Twenty donors' levels were 0.13 eV from measured ones on average, but the eight deeper than 0.1 eV were 0.3 off and the worst 1.2."}}, "run_times": {"this_property": ["Our DFT code, r²SCAN single point, 2 runs (14 atoms): 8 s (45 k-points) and 15 s (6×6×6 k-mesh) on 4 vCPUs (AMD EPYC).", "Our DFT code, r²SCAN single point with band energies, 3 runs (14 atoms): from 8 s (45 k-points, bands at 12 k-points) to 14 s (45 k-points, bands at 58 k-points) on 4 vCPUs (AMD EPYC), summing to 33 s.", "Our DFT code, HSE06 single point with band energies (14 atoms, 105 k-points, bands at 3 k-points): 2.0 min on 16 vCPUs (AMD EPYC).", "Our DFT code, r²SCAN DFPT Γ-point phonons, permittivity and Born charges with their ground state (14 atoms, 5×5×5 k-mesh, further k-points of its own for the field's response): 86 s on 16 vCPUs (AMD EPYC).", "pydefect, finite-size charge corrections, 7 runs: 2 s each on 4 vCPUs, summing to 14 s.", "Its runs, timed or not, include those on the perfect crystal, and the semilocal search for the defect's structures."]}}